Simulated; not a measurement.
{"series": "dissociative adsorption, as the crystal changes (reaction: SiH₄(g) → SiH₃* + H*; face: (001)-β2(2×4); cover of the other sites: none; at the two atoms of one dimer (bare As and bare As))", "what_changes": "the crystal", "about": "These values are gathered from the members' own records, and the series may have further members that aren't given here. A pair of members is compared in the methods that have both. The methods disagree on it if two put it in opposite orders, each by more than any stated margin, and it's otherwise too close to tell if one is within that margin. Signs are counted likewise. A percentage is null where the mean size is within the margin. Agreement between methods doesn't show that they're right.", "quantities": [{"quantity": "the barrier from the lowest earlier minimum on the surface to the saddle, in eV", "methods_and_checks": ["Plane-wave PAW DFT on slabs in the DFT code, with no zero-point terms. A learned potential proposed the structures, r²SCAN+rVV10 converged them, and any other method is a single point on those. This sort of step missed our check against measurements. Against 3 measured activation energies of hydrides' and HCl's sticking on Si(001) and Ge(001), with zero-point terms added and the lowest of our mechanisms for each, r²SCAN+rVV10 was off by 0.33 eV on average (98% of their mean size), and too low in each. On the same structures the error was 0.26 eV (77%) in HSE06-D3(BJ), 0.21 eV (62%) in rev-vdW-DF2, 0.19 eV (57%) in RPBE. An apparent activation energy of sticking is only a rough measure of the saddle's energy from the gas. RPBE has no dispersion term, so can put a state that dispersion binds, as it does a large adsorbed molecule, far too high. The methods' agreement is therefore also counted without it."], "members": [{"member": "GaAs", "note": "Its own record lists a doubt. ", "r²SCAN+rVV10": 2.11, "HSE06-D3(BJ)": 2.12, "rev-vdW-DF2": 1.92, "RPBE": 1.85, "ωB97M-V": 2.54}, {"member": "InAs", "note": "Its own record lists a doubt. ", "r²SCAN+rVV10": 1.79, "HSE06-D3(BJ)": 1.8, "rev-vdW-DF2": 1.62, "RPBE": 1.57}], "agreement": {"margin": 0.03, "all methods but RPBE": {"on_each_member's_sign": {"agree": 2, "disagree": 0}, "on_each_pair's_order": {"agree": 1, "disagree": 0}}, "all methods": {"on_each_member's_sign": {"agree": 2, "disagree": 0}, "on_each_pair's_order": {"agree": 1, "disagree": 0}}, "HSE06-D3(BJ) against r²SCAN+rVV10": {"on_each_member's_sign": {"agree": 2, "disagree": 0}, "on_each_pair's_order": {"agree": 1, "disagree": 0}, "mean_difference": 0.01, "mean_absolute_difference_as_percent_of_the_mean_size": 0.5, "mean_absolute_difference_in_changes_between_members_as_percent_of_their_mean_size": 0.0}, "rev-vdW-DF2 against r²SCAN+rVV10": {"on_each_member's_sign": {"agree": 2, "disagree": 0}, "on_each_pair's_order": {"agree": 1, "disagree": 0}, "mean_difference": -0.18, "mean_absolute_difference_as_percent_of_the_mean_size": 9.2, "mean_absolute_difference_in_changes_between_members_as_percent_of_their_mean_size": 6.3}, "RPBE against r²SCAN+rVV10": {"on_each_member's_sign": {"agree": 2, "disagree": 0}, "on_each_pair's_order": {"agree": 1, "disagree": 0}, "mean_difference": -0.24, "mean_absolute_difference_as_percent_of_the_mean_size": 12.3, "mean_absolute_difference_in_changes_between_members_as_percent_of_their_mean_size": 12.5}}}, {"quantity": "the largest rise on the whole way from the reactants to the products, any desorption included, in eV", "methods_and_checks": ["Plane-wave PAW DFT on slabs in the DFT code, with no zero-point terms. A learned potential proposed the structures, r²SCAN+rVV10 converged them, and any other method is a single point on those. This sort of step missed our check against measurements. Against 3 measured activation energies of hydrides' and HCl's sticking on Si(001) and Ge(001), with zero-point terms added and the lowest of our mechanisms for each, r²SCAN+rVV10 was off by 0.33 eV on average (98% of their mean size), and too low in each. On the same structures the error was 0.26 eV (77%) in HSE06-D3(BJ), 0.21 eV (62%) in rev-vdW-DF2, 0.19 eV (57%) in RPBE. An apparent activation energy of sticking is only a rough measure of the saddle's energy from the gas. RPBE has no dispersion term, so can put a state that dispersion binds, as it does a large adsorbed molecule, far too high. The methods' agreement is therefore also counted without it."], "members": [{"member": "GaAs", "note": "Its own record lists a doubt. ", "r²SCAN+rVV10": 2.11, "HSE06-D3(BJ)": 2.12, "rev-vdW-DF2": 1.92, "RPBE": 2.01, "ωB97M-V": 2.54}, {"member": "InAs", "note": "Its own record lists a doubt. ", "r²SCAN+rVV10": 1.79, "HSE06-D3(BJ)": 1.8, "rev-vdW-DF2": 1.62, "RPBE": 1.7}], "agreement": {"margin": 0.03, "all methods but RPBE": {"on_each_member's_sign": {"agree": 2, "disagree": 0}, "on_each_pair's_order": {"agree": 1, "disagree": 0}}, "all methods": {"on_each_member's_sign": {"agree": 2, "disagree": 0}, "on_each_pair's_order": {"agree": 1, "disagree": 0}}, "HSE06-D3(BJ) against r²SCAN+rVV10": {"on_each_member's_sign": {"agree": 2, "disagree": 0}, "on_each_pair's_order": {"agree": 1, "disagree": 0}, "mean_difference": 0.01, "mean_absolute_difference_as_percent_of_the_mean_size": 0.5, "mean_absolute_difference_in_changes_between_members_as_percent_of_their_mean_size": 0.0}, "rev-vdW-DF2 against r²SCAN+rVV10": {"on_each_member's_sign": {"agree": 2, "disagree": 0}, "on_each_pair's_order": {"agree": 1, "disagree": 0}, "mean_difference": -0.18, "mean_absolute_difference_as_percent_of_the_mean_size": 9.2, "mean_absolute_difference_in_changes_between_members_as_percent_of_their_mean_size": 6.3}, "RPBE against r²SCAN+rVV10": {"on_each_member's_sign": {"agree": 2, "disagree": 0}, "on_each_pair's_order": {"agree": 1, "disagree": 0}, "mean_difference": -0.095, "mean_absolute_difference_as_percent_of_the_mean_size": 4.9, "mean_absolute_difference_in_changes_between_members_as_percent_of_their_mean_size": 3.1}}}, {"quantity": "the saddle's energy from the gas, in eV", "methods_and_checks": ["Plane-wave PAW DFT on slabs in the DFT code, with no zero-point terms. A learned potential proposed the structures, r²SCAN+rVV10 converged them, and any other method is a single point on those. This sort of step missed our check against measurements. Against 3 measured activation energies of hydrides' and HCl's sticking on Si(001) and Ge(001), with zero-point terms added and the lowest of our mechanisms for each, r²SCAN+rVV10 was off by 0.33 eV on average (98% of their mean size), and too low in each. On the same structures the error was 0.26 eV (77%) in HSE06-D3(BJ), 0.21 eV (62%) in rev-vdW-DF2, 0.19 eV (57%) in RPBE. An apparent activation energy of sticking is only a rough measure of the saddle's energy from the gas. RPBE has no dispersion term, so can put a state that dispersion binds, as it does a large adsorbed molecule, far too high. The methods' agreement is therefore also counted without it."], "members": [{"member": "GaAs", "note": "Its own record lists a doubt. ", "r²SCAN+rVV10": 1.76, "HSE06-D3(BJ)": 1.65, "rev-vdW-DF2": 1.64, "RPBE": 2.01, "ωB97M-V": 2.13}, {"member": "InAs", "note": "Its own record lists a doubt. ", "r²SCAN+rVV10": 1.46, "HSE06-D3(BJ)": 1.37, "rev-vdW-DF2": 1.36, "RPBE": 1.7}], "agreement": {"margin": 0.03, "all methods but RPBE": {"on_each_member's_sign": {"agree": 2, "disagree": 0}, "on_each_pair's_order": {"agree": 1, "disagree": 0}}, "all methods": {"on_each_member's_sign": {"agree": 2, "disagree": 0}, "on_each_pair's_order": {"agree": 1, "disagree": 0}}, "HSE06-D3(BJ) against r²SCAN+rVV10": {"on_each_member's_sign": {"agree": 2, "disagree": 0}, "on_each_pair's_order": {"agree": 1, "disagree": 0}, "mean_difference": -0.1, "mean_absolute_difference_as_percent_of_the_mean_size": 6.2, "mean_absolute_difference_in_changes_between_members_as_percent_of_their_mean_size": 6.7}, "rev-vdW-DF2 against r²SCAN+rVV10": {"on_each_member's_sign": {"agree": 2, "disagree": 0}, "on_each_pair's_order": {"agree": 1, "disagree": 0}, "mean_difference": -0.11, "mean_absolute_difference_as_percent_of_the_mean_size": 6.8, "mean_absolute_difference_in_changes_between_members_as_percent_of_their_mean_size": 6.7}, "RPBE against r²SCAN+rVV10": {"on_each_member's_sign": {"agree": 2, "disagree": 0}, "on_each_pair's_order": {"agree": 1, "disagree": 0}, "mean_difference": 0.245, "mean_absolute_difference_as_percent_of_the_mean_size": 15.2, "mean_absolute_difference_in_changes_between_members_as_percent_of_their_mean_size": 3.3}}}, {"quantity": "the adsorption energy, in eV", "methods_and_checks": ["Plane-wave PAW DFT on slabs in the DFT code, with no zero-point terms. A learned potential proposed the structures, r²SCAN+rVV10 converged them, and any other method is a single point on those. This sort of step missed our check against measurements. Against 3 measured activation energies of hydrides' and HCl's sticking on Si(001) and Ge(001), with zero-point terms added and the lowest of our mechanisms for each, r²SCAN+rVV10 was off by 0.33 eV on average (98% of their mean size), and too low in each. On the same structures the error was 0.26 eV (77%) in HSE06-D3(BJ), 0.21 eV (62%) in rev-vdW-DF2, 0.19 eV (57%) in RPBE. An apparent activation energy of sticking is only a rough measure of the saddle's energy from the gas. RPBE has no dispersion term, so can put a state that dispersion binds, as it does a large adsorbed molecule, far too high. The methods' agreement is therefore also counted without it."], "members": [{"member": "GaAs", "note": "Its own record lists a doubt. ", "r²SCAN+rVV10": -0.35, "HSE06-D3(BJ)": -0.47, "rev-vdW-DF2": -0.28, "RPBE": 0.16, "ωB97M-V": -0.4}, {"member": "InAs", "note": "Its own record lists a doubt. ", "r²SCAN+rVV10": -0.33, "HSE06-D3(BJ)": -0.43, "rev-vdW-DF2": -0.26, "RPBE": 0.14}], "agreement": {"margin": 0.03, "all methods but RPBE": {"on_each_member's_sign": {"agree": 2, "disagree": 0}, "on_each_pair's_order": {"agree": 0, "disagree": 0, "too_close_to_tell": 1}}, "all methods": {"on_each_member's_sign": {"agree": 0, "disagree": 2}, "on_each_pair's_order": {"agree": 0, "disagree": 0, "too_close_to_tell": 1}}, "HSE06-D3(BJ) against r²SCAN+rVV10": {"on_each_member's_sign": {"agree": 2, "disagree": 0}, "on_each_pair's_order": {"agree": 0, "disagree": 0, "too_close_to_tell": 1}, "mean_difference": -0.11, "mean_absolute_difference_as_percent_of_the_mean_size": 32.4, "mean_absolute_difference_in_changes_between_members_as_percent_of_their_mean_size": null}, "rev-vdW-DF2 against r²SCAN+rVV10": {"on_each_member's_sign": {"agree": 2, "disagree": 0}, "on_each_pair's_order": {"agree": 0, "disagree": 0, "too_close_to_tell": 1}, "mean_difference": 0.07, "mean_absolute_difference_as_percent_of_the_mean_size": 20.6, "mean_absolute_difference_in_changes_between_members_as_percent_of_their_mean_size": null}, "RPBE against r²SCAN+rVV10": {"on_each_member's_sign": {"agree": 0, "disagree": 2}, "on_each_pair's_order": {"agree": 0, "disagree": 0, "too_close_to_tell": 1}, "mean_difference": 0.49, "mean_absolute_difference_as_percent_of_the_mean_size": 144.1, "mean_absolute_difference_in_changes_between_members_as_percent_of_their_mean_size": null}}}, {"quantity": "the reaction energy, in eV", "methods_and_checks": ["Plane-wave PAW DFT on slabs in the DFT code, with no zero-point terms. A learned potential proposed the structures, r²SCAN+rVV10 converged them, and any other method is a single point on those. This sort of step missed our check against measurements. Against 3 measured activation energies of hydrides' and HCl's sticking on Si(001) and Ge(001), with zero-point terms added and the lowest of our mechanisms for each, r²SCAN+rVV10 was off by 0.33 eV on average (98% of their mean size), and too low in each. On the same structures the error was 0.26 eV (77%) in HSE06-D3(BJ), 0.21 eV (62%) in rev-vdW-DF2, 0.19 eV (57%) in RPBE. An apparent activation energy of sticking is only a rough measure of the saddle's energy from the gas. RPBE has no dispersion term, so can put a state that dispersion binds, as it does a large adsorbed molecule, far too high. The methods' agreement is therefore also counted without it."], "members": [{"member": "GaAs", "note": "Its own record lists a doubt. ", "r²SCAN+rVV10": -0.45, "HSE06-D3(BJ)": -0.62, "rev-vdW-DF2": -0.26, "RPBE": 0.27, "ωB97M-V": -0.61}, {"member": "InAs", "note": "Its own record lists a doubt. ", "r²SCAN+rVV10": -0.65, "HSE06-D3(BJ)": -0.84, "rev-vdW-DF2": -0.43, "RPBE": 0.07}], "agreement": {"margin": 0.03, "all methods but RPBE": {"on_each_member's_sign": {"agree": 2, "disagree": 0}, "on_each_pair's_order": {"agree": 1, "disagree": 0}}, "all methods": {"on_each_member's_sign": {"agree": 0, "disagree": 2}, "on_each_pair's_order": {"agree": 1, "disagree": 0}}, "HSE06-D3(BJ) against r²SCAN+rVV10": {"on_each_member's_sign": {"agree": 2, "disagree": 0}, "on_each_pair's_order": {"agree": 1, "disagree": 0}, "mean_difference": -0.18, "mean_absolute_difference_as_percent_of_the_mean_size": 32.7, "mean_absolute_difference_in_changes_between_members_as_percent_of_their_mean_size": 10.0}, "rev-vdW-DF2 against r²SCAN+rVV10": {"on_each_member's_sign": {"agree": 2, "disagree": 0}, "on_each_pair's_order": {"agree": 1, "disagree": 0}, "mean_difference": 0.205, "mean_absolute_difference_as_percent_of_the_mean_size": 37.3, "mean_absolute_difference_in_changes_between_members_as_percent_of_their_mean_size": 15.0}, "RPBE against r²SCAN+rVV10": {"on_each_member's_sign": {"agree": 0, "disagree": 2}, "on_each_pair's_order": {"agree": 1, "disagree": 0}, "mean_difference": 0.72, "mean_absolute_difference_as_percent_of_the_mean_size": 130.9, "mean_absolute_difference_in_changes_between_members_as_percent_of_their_mean_size": 0.0}}}]}